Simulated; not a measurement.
{"formula": "Ti3V3Ga2", "space_group": "R32", "property": "relaxed structure and formation energy", "method": {"name": "r²SCAN", "program": "dft", "known_error": "On magnetic metals in our tests, it missed measured formation enthalpies by 0.08 eV per atom and volumes by 2% on average. Its competing phases and elements may have used any of our builds. Put on one zero, their energies agreed within 0.13 meV per atom in nine of ten, but about one magnetic run in fifty ended in another state."}, "notes": ["A learned potential took the relaxation's first steps, and DFT finished it. No distortion of lower symmetry was looked for, except any that an order of spins or orbitals brings, so the crystal may be unstable against one.", "The hull is built from a list of measured and predicted phases of these elements, in the same method. Most of those were relaxed by a learned potential and then loosely by DFT, which in a few left the potential's cell as it was.", "In our tests the cohesive energies of 22 transition metals missed by 0.4 eV per atom on average, and a compound carries its elements' errors in proportion.", "The states at the Fermi level are averaged over about 0.1 eV.", "The formation energy is relative to ω-Ti (lower in r²SCAN than its usual form), bcc V and α-Ga.", "Our list of phases has no other structure of this formula, so none was compared.", "r²SCAN can give a metal moments that are too large, or that the real one lacks, and can choose the wrong order."], "caution": "Some of these results are doubtful; see the notes after them.", "structure": {"cell": {"a": 6.996, "c": 8.575}, "sites": [["Ti", "9d", 0.7455, 0, 0], ["V", "9e", 0.2498, 0, 0.5], ["Ga", "6c", 0, 0, 0.2521]], "relaxed_in": "r²SCAN", "before_relaxation": {"source": "a calculated one from the Open Quantum Materials Database", "space_group": "R32", "cell": {"a": 6.935, "c": 8.514}, "sites": [["Ti", "9d", 0.7439, 0, 0], ["V", "9e", 0.2435, 0, 0.5], ["Ga", "6c", 0, 0, 0.251]]}}, "values": {"formation_energy_eV_per_atom": -0.284, "energy_above_hull_meV_per_atom": 51, "cohesive_energy_eV_per_atom": 4.5, "band_gap_eV": 0.0, "states_at_fermi_level_per_eV_per_atom": 0.75, "unenhanced_sommerfeld_coefficient_mJ_per_K2_per_mol_of_atoms": 1.78, "density_g_per_cm3": 5.97, "volume_Å3_per_atom": 15.15, "magnetic_order": "antiferromagnetic", "kind_of_order_is_decided_in_this_method": true, "net_moment_μB_per_formula_unit": 0.0, "dimensions_of_bonding": 3, "is_polar": false, "nearest_neighbours_Å": {"Ti–V": 2.47, "Ti–Ga": 2.74}, "neighbours": {"Ti": "6 V (2 at 2.47, 2 at 3.00 and 2 at 3.04 Å), 4 Ga (2 at 2.74 and 2 at 2.80 Å) and 4 Ti (2 at 3.01 and 2 at 3.08 Å)", "V": "6 Ti (2 at 2.47, 2 at 3.00 and 2 at 3.04 Å), 4 Ga (2 at 2.75 and 2 at 2.77 Å) and 4 V at 3.03 Å", "Ga": "6 Ti (3 at 2.74 and 3 at 2.80 Å) and 6 V (3 at 2.75 and 3 at 2.77 Å) [icosahedron]"}, "lowest_mixture_of_other_formulas": [{"formula": "Ti3VGa2", "space_group": "P-3m1", "share_of_atoms": 0.75, "formation_energy_eV_per_atom": -0.447, "structure_is_by_analogy": true}, {"formula": "V", "share_of_atoms": 0.25}], "energy_above_that_mixture_meV_per_atom": 51}, "notes_on_the_results": {"notes": ["In its magnetic order, a distortion shifts atoms by up to 0.05 Å, which is averaged out in the structure that is given."]}, "run_times": {"relaxation_and_ground_state": ["The learned potential PET-OMat, first guess at the structure, which DFT may not use (8 atoms): 9 s on 4 vCPUs (AMD EPYC).", "r²SCAN single point, 5 runs (8 atoms): from 11 s (108 k-points, spin-polarised) to 45 s (686 k-points, spin-polarised) on 4 vCPUs (AMD EPYC), summing to 2.0 min.", "r²SCAN single point, 11 runs (spin-polarised): from 21 s (8 atoms, 500 k-points, light settings) to 80 s (32 atoms, 256 k-points) on 16 vCPUs (AMD EPYC), summing to 8.9 min.", "r²SCAN relaxation, 4 runs (spin-polarised): from 18 s (8 atoms, 500 k-points, 6 steps) to 1.8 min (32 atoms, 108 k-points, 8 steps) on 16 vCPUs (AMD EPYC), summing to 3.5 min.", "r²SCAN single point with band energies (32 atoms, 256 k-points, bands at 68 k-points, spin-polarised): 2.4 min on 16 vCPUs (AMD EPYC).", "Together these used 4.1 vCPU-hours."]}}